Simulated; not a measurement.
{"series": "Knocking F, kicked with any ligands of its own, off Si(110), with one H on each top Si atom, along the normal, after a modification (1 in the cell, or 0.8 per nm²)", "what_changes": "the modifier, and with it the site", "about": "These values are gathered from the members' own records, and the series may have further members that aren't given here. A pair of members is compared in the methods that have both. The methods disagree on it if two put it in opposite orders, each by more than any stated margin, and it's otherwise too close to tell if one is within that margin. Signs are counted likewise. A percentage is null where the mean size is within the margin. Agreement between methods doesn't show that they're right.", "quantities": [{"quantity": "the least kick that takes it off, in eV", "methods_and_checks": ["Molecular dynamics in r²SCAN in VASP, on few k-points, with each threshold found to within 3%. Where surfaces are compared, each has one site, chosen for its few bonds to the host, and beside a foreign atom if any is. It needn't be the easiest site. A group's atoms all get the same velocity, and the threshold for a recoil of just one of them could be quite different. A sample was searched again in other functionals. Three thresholds in r²SCAN were checked against electron-beam damage. A threshold's largest part is the energy to free an atom, which was checked by 24 elements' cohesive energies, without zero-point or spin–orbit terms. In r²SCAN those are a mean of 0.36 eV (6%) off, and the differences between elements 0.51 eV (25%), of which 94% have the right sign. The three thresholds meet the marks that were set beforehand, but those differences miss theirs, of 20%, so a comparison between elemental solids is rough."], "members": [{"member": "H replaced by F: F from atom 82, with 1 bond to Si", "r²SCAN": 6.9}, {"member": "added HF: F from atom 84, with 1 bond to Si", "r²SCAN": 7.06}]}, {"quantity": "the frozen removal energy, in eV", "methods_and_checks": ["In VASP, on few k-points. The energy to take the kicked atoms far away with every atom frozen, theirs and the slab's, as single points on the r²SCAN structure. The slab and the free atoms are each neutral, and each the lowest that a few starting spins led to. The other methods start from r²SCAN's electronic states, and only rVV10 has long-range dispersion. Nothing relaxes, so it's more than a desorption energy. It can't be measured."], "members": [{"member": "H replaced by F: F from atom 82, with 1 bond to Si", "r²SCAN": 5.8, "r²SCAN+rVV10": 5.85, "PBEsol": 6.17, "RPBE": 5.57, "HSE06": 5.69}, {"member": "added HF: F from atom 84, with 1 bond to Si", "r²SCAN": 6.07, "r²SCAN+rVV10": 6.11, "PBEsol": 6.42, "RPBE": 5.83, "HSE06": 5.96}], "agreement": {"margin": 0.1, "all methods": {"on_each_member's_sign": {"agree": 2, "disagree": 0}, "on_each_pair's_order": {"agree": 1, "disagree": 0}}, "r²SCAN+rVV10 against r²SCAN": {"on_each_member's_sign": {"agree": 2, "disagree": 0}, "on_each_pair's_order": {"agree": 1, "disagree": 0}, "mean_difference": 0.045, "mean_absolute_difference_as_percent_of_the_mean_size": 0.8, "mean_absolute_difference_in_changes_between_members_as_percent_of_their_mean_size": 3.7}, "PBEsol against r²SCAN": {"on_each_member's_sign": {"agree": 2, "disagree": 0}, "on_each_pair's_order": {"agree": 1, "disagree": 0}, "mean_difference": 0.36, "mean_absolute_difference_as_percent_of_the_mean_size": 6.1, "mean_absolute_difference_in_changes_between_members_as_percent_of_their_mean_size": 7.4}, "RPBE against r²SCAN": {"on_each_member's_sign": {"agree": 2, "disagree": 0}, "on_each_pair's_order": {"agree": 1, "disagree": 0}, "mean_difference": -0.235, "mean_absolute_difference_as_percent_of_the_mean_size": 4.0, "mean_absolute_difference_in_changes_between_members_as_percent_of_their_mean_size": 3.7}, "HSE06 against r²SCAN": {"on_each_member's_sign": {"agree": 2, "disagree": 0}, "on_each_pair's_order": {"agree": 1, "disagree": 0}, "mean_difference": -0.11, "mean_absolute_difference_as_percent_of_the_mean_size": 1.9, "mean_absolute_difference_in_changes_between_members_as_percent_of_their_mean_size": 0.0}}}]}